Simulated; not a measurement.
{"material": "amorphous SiO₂/largely crystalline HfO₂ with an oxide layer of 50% Ba and 50% Rb", "family": "dipole layers between amorphous silica and largely crystalline hafnia", "design": {"dopant": "Ba", "codopant": "Rb", "share": 50}, "added_cations_1e14_per_cm2": {"Ba": 3.63, "Rb": 3.63}, "method": "Learned potentials made this structure. NEP89 quenched the two films, and PET-MAD relaxed them, and then, with every mass set to 25 u, melted the middle of the stack at 5000 K, held it at 3200 K for 4.5 ps, cooled it to 1400 K in 9 ps and then to 100 K, and relaxed it. r²SCAN at 500 eV (PAW, Γ point, dipole correction) then relaxed it for up to 12 steps, towards 0.12 eV/Å. Atoms tagged 0 stayed where the potentials put them, and those tagged 2 moved as one body. The undoped stacks' and crystalline oxides' values were calculated beforehand in the DFT code, with the same PAW files. A threshold shift is the vacuum step of a blank, which is the same stack with a layer of HfO₂, less this stack's.", "check_against_measurements": "This method missed its check: for six elements, differences between mean shifts were 0.32 V off, where 0.25 was allowed and predicting no change gives 0.44. That supports a large change's direction, and not its size. The other quantities are unchecked. No measured shift was compared for Ba. No measured shift was compared for Rb.", "limits": "There is no silicon channel, gate metal or fixed charge, and the layer was put at the interface by hand. The potentials have no explicit long-range electrostatics. PET-MAD's energies favour large dipoles more than r²SCAN's do, so it probably exaggerates differences between layers. The slab's free faces can set its gap. The melt's height is fixed by an assumed volume for each oxide, which the added thickness mostly repeats.", "note": "This is one small glass. Its step scatters from glass to glass by 0.6 to 1.2 V, depending on the layer, so only the mean of many is a prediction. A state's shares are as the DFT code divides it among the atoms, and another division would give other shares.", "zero_of_the_shifts": "The blank only adds HfO₂ to HfO₂, which should shift nothing, yet its vacuum step lies 0.26 ± 0.05 V from that of the stack with no layer, for an unknown cause. So the zero of these shifts is unsure by about that much, and those from the blank were mostly more negative than the measured ones.", "threshold_shift_of_all_cells_V": {"mean": -1.64, "standard_error": 0.106, "cells": 126, "mean_from_the_stack_with_no_layer": -1.378}, "r2SCAN": {"vacuum_step_hafnia_less_silica_eV": 0.614, "slab_gap_eV": 2.965, "highest_filled_state_shares": {"O": 0.92, "Si": 0.0, "Hf": 0.04, "Rb": 0.02, "Ba": 0.02}, "lowest_empty_state_shares": {"O": 0.52, "Si": 0.1, "Hf": 0.03, "Rb": 0.22, "Ba": 0.13}, "threshold_shift_V": -2.107, "largest_force_left_eV_per_angstrom": 0.511, "dopants": {"Ba": {"effective_coordination_number": 4.79, "oxygen_bond_angstrom": 2.618, "share_of_its_oxygens_on_Si": 0.33, "share_of_its_oxygens_on_Hf": 0.67}, "Rb": {"effective_coordination_number": 3.9, "oxygen_bond_angstrom": 2.819, "share_of_its_oxygens_on_Si": 0.53, "share_of_its_oxygens_on_Hf": 0.47}}, "Si_O_Si_bridges": 46, "oxygens_on_one_Si": 4, "O_O_bonds": 0}, "HSE06_on_that_structure": {"vacuum_step_hafnia_less_silica_eV": 0.537, "slab_gap_eV": 3.839}, "structure_from_the_learned_potentials": {"cell_angstrom": [10.5, 10.5, 30.0], "elements": "O Si Si O O Si Si O O Si O O Si O O O O O Si O O O O O O O O O Si O O Si O O O Si Si O O O Si O O O Si O O Si O O Si Si Si O Si O O O O Si O O Si Si Si O Si Si O O O O Hf Hf O Hf Hf O O O Hf Hf O O O O O O O O O O Hf O O O Hf Hf Hf O O O O O O Hf O Hf O O O O O O O O O Hf Hf Hf O O O Hf O O O Hf O O Hf Hf Hf O O Hf O O Hf O O Hf O Hf O O O Rb O Ba Ba Rb Ba O Rb Ba Rb O", "tags": "10001011111010010011000010101010111011110000100001011100011010100010011012111211221212221212222112122111222112121122222121111112121121222211112211111111111111", "positions_angstrom": [[10.33, 10.259, 10.506], [2.773, 7.508, 6.31], [5.548, 6.995, 7.114], [3.584, 1.217, 8.055], [4.617, 10.232, 10.135], [3.217, 6.475, 8.82], [0.165, 4.809, 10.659], [9.77, 2.576, 14.5], [6.441, 10.372, 12.31], [7.203, 8.897, 12.544], [8.579, 2.315, 9.505], [2.497, 7.604, 7.909], [9.941, 1.776, 13.176], [8.548, 8.969, 6.152], [0.393, 4.509, 6.888], [1.036, 8.524, 12.186], [6.854, 7.806, 7.626], [10.115, 5.268, 9.252], [3.894, 1.124, 9.622], [5.43, 4.34, 13.277], [9.142, 8.653, 8.722], [6.147, 5.694, 6.352], [2.276, 0.732, 5.922], [8.913, 0.657, 7.689], [1.355, 3.752, 10.484], [10.33, 0.14, 5.545], [10.187, 0.123, 13.228], [8.212, 4.478, 7.596], [10.238, 9.559, 12.004], [4.796, 1.503, 5.772], [8.593, 1.937, 12.163], [2.027, 4.667, 6.842], [2.861, 6.87, 10.388], [8.81, 8.77, 12.18], [4.962, 2.247, 10.07], [0.05, 9.358, 9.143], [5.495, 3.745, 9.849], [0.813, 2.17, 12.379], [6.844, 8.013, 13.785], [3.244, 5.815, 13.005], [6.69, 4.342, 7.053], [7.545, 0.778, 5.429], [4.416, 7.71, 6.158], [2.776, 3.269, 6.432], [6.092, 9.918, 10.72], [5.593, 3.934, 8.195], [2.401, 5.958, 5.874], [9.656, 5.201, 7.704], [9.346, 6.672, 7.093], [4.648, 4.789, 10.764], [8.824, 0.057, 6.157], [2.008, 2.604, 11.429], [1.441, 7.39, 11.017], [0.77, 8.043, 9.733], [1.202, 10.078, 6.25], [2.55, 5.073, 8.33], [4.798, 6.534, 8.474], [0.586, 6.09, 11.547], [2.554, 1.373, 10.508], [6.364, 1.635, 6.186], [9.328, 4.213, 11.394], [6.475, 1.238, 7.768], [8.355, 2.967, 10.955], [3.366, 1.736, 6.539], [7.773, 1.135, 8.751], [0.888, 9.844, 7.84], [4.085, 4.625, 12.42], [8.456, 7.984, 7.418], [6.737, 3.186, 5.941], [3.23, 3.178, 12.319], [7.265, 0.089, 9.859], [1.851, 8.677, 5.656], [4.697, 3.401, 20.451], [4.593, 2.183, 24.146], [10.115, 1.44, 17.343], [8.071, 3.258, 20.435], [1.08, 8.506, 20.331], [2.842, 1.034, 24.57], [8.039, 9.873, 18.898], [7.796, 1.901, 18.807], [2.84, 10.1, 23.042], [6.345, 10.099, 23.04], [1.068, 7.211, 18.65], [4.592, 3.436, 22.564], [2.739, 5.626, 16.821], [6.345, 8.726, 24.51], [9.843, 8.725, 24.522], [8.104, 8.688, 22.559], [2.877, 0.83, 16.921], [2.84, 6.287, 24.571], [4.762, 9.812, 18.851], [4.593, 0.711, 22.755], [9.84, 4.845, 23.046], [8.092, 5.964, 22.751], [6.344, 1.034, 24.569], [4.549, 1.808, 19.211], [8.134, 8.428, 20.394], [4.592, 7.433, 24.142], [2.821, 5.973, 18.768], [1.084, 8.687, 22.559], [8.095, 3.438, 22.562], [9.822, 9.86, 20.894], [9.796, 5.518, 16.949], [8.083, 4.58, 18.946], [1.092, 0.715, 22.753], [2.839, 4.847, 23.049], [4.591, 5.961, 22.756], [1.005, 3.414, 20.505], [6.337, 4.638, 20.853], [6.344, 3.475, 24.517], [2.835, 7.307, 20.48], [8.094, 0.714, 22.75], [1.101, 4.634, 18.934], [9.883, 7.359, 20.554], [1.091, 3.436, 22.566], [2.838, 8.727, 24.51], [6.342, 6.286, 24.569], [8.094, 2.181, 24.144], [6.342, 4.848, 23.046], [6.337, 5.91, 18.92], [4.593, 8.686, 22.559], [6.365, 9.85, 20.962], [4.571, 7.155, 18.561], [6.288, 0.666, 19.47], [6.306, 7.359, 20.504], [1.012, 9.958, 18.859], [9.808, 4.636, 20.894], [8.094, 7.433, 24.142], [2.878, 9.866, 20.821], [9.838, 3.473, 24.52], [9.698, 0.647, 19.061], [2.965, 0.463, 18.833], [1.089, 7.434, 24.143], [2.864, 4.342, 20.938], [9.839, 6.282, 24.571], [9.843, 10.095, 23.044], [9.842, 1.03, 24.571], [1.09, 5.962, 22.755], [4.561, 8.408, 20.332], [4.573, 4.645, 18.912], [1.887, 2.048, 19.404], [9.866, 5.928, 18.9], [2.842, 3.476, 24.522], [1.091, 2.18, 24.148], [6.934, 3.735, 10.685], [8.118, 7.123, 18.787], [6.377, 2.108, 20.892], [4.924, 1.624, 14.125], [6.495, 5.685, 16.924], [4.662, 6.525, 15.656], [1.554, 3.022, 16.904], [0.906, 5.788, 14.66], [8.265, 3.541, 16.641], [9.835, 2.132, 20.419], [0.897, 9.768, 16.108], [7.109, 5.842, 12.296], [8.143, 8.026, 16.406], [6.465, 8.352, 11.094]]}, "structure_after_r2SCAN": {"cell_angstrom": [10.5, 10.5, 30.0], "elements": "O Si Si O O Si Si O O Si O O Si O O O O O Si O O O O O O O O O Si O O Si O O O Si Si O O O Si O O O Si O O Si O O Si Si Si O Si O O O O Si O O Si Si Si O Si Si O O O O Hf Hf O Hf Hf O O O Hf Hf O O O O O O O O O O Hf O O O Hf Hf Hf O O O O O O Hf O Hf O O O O O O O O O Hf Hf Hf O O O Hf O O O Hf O O Hf Hf Hf O O Hf O O Hf O O Hf O Hf O O O Rb O Ba Ba Rb Ba O Rb Ba Rb O", "tags": "10001011111010010011000010101010111011110000100001011100011010100010011012111211221212221212222112122111222112121122222121111112121121222211112211111111111111", "positions_angstrom": [[10.29, 10.227, 10.492], [2.773, 7.508, 6.31], [5.548, 6.995, 7.114], [3.584, 1.217, 8.055], [4.712, 10.129, 10.012], [3.217, 6.475, 8.82], [0.201, 4.751, 10.624], [9.908, 2.584, 14.216], [6.445, 9.849, 12.248], [7.197, 8.322, 12.201], [8.518, 2.358, 9.477], [2.497, 7.604, 7.909], [9.886, 1.668, 12.943], [8.548, 8.969, 6.152], [0.393, 4.509, 6.888], [1.037, 8.496, 12.168], [6.854, 7.806, 7.626], [10.115, 5.268, 9.252], [4.033, 1.07, 9.597], [5.33, 4.047, 13.272], [9.142, 8.653, 8.722], [6.147, 5.694, 6.352], [2.276, 0.732, 5.922], [8.913, 0.657, 7.689], [1.36, 3.664, 10.393], [10.33, 0.14, 5.545], [9.983, 0.024, 13.108], [8.212, 4.478, 7.596], [10.157, 9.423, 11.931], [4.796, 1.503, 5.772], [8.454, 1.951, 12.109], [2.027, 4.667, 6.842], [2.886, 6.904, 10.368], [8.859, 8.473, 12.057], [5.159, 2.145, 10.021], [0.05, 9.358, 9.143], [5.524, 3.718, 9.865], [0.745, 1.887, 12.088], [6.85, 7.32, 13.361], [3.286, 5.733, 12.898], [6.69, 4.342, 7.053], [7.545, 0.778, 5.429], [4.416, 7.71, 6.158], [2.776, 3.269, 6.432], [6.175, 9.72, 10.605], [5.593, 3.934, 8.195], [2.401, 5.958, 5.874], [9.656, 5.201, 7.704], [9.346, 6.672, 7.093], [4.457, 4.58, 10.697], [8.824, 0.057, 6.157], [1.999, 2.508, 11.344], [1.453, 7.368, 10.998], [0.775, 8.039, 9.72], [1.202, 10.078, 6.25], [2.55, 5.073, 8.33], [4.798, 6.534, 8.474], [0.665, 6.028, 11.49], [2.704, 1.325, 10.489], [6.364, 1.635, 6.186], [9.413, 4.13, 11.39], [6.475, 1.238, 7.768], [8.29, 3.041, 10.921], [3.366, 1.736, 6.539], [7.773, 1.135, 8.751], [0.888, 9.844, 7.84], [4.079, 4.475, 12.371], [8.456, 7.984, 7.418], [6.737, 3.186, 5.941], [3.048, 3.115, 12.395], [7.32, 0.089, 9.868], [1.851, 8.677, 5.656], [4.647, 2.651, 19.748], [4.515, 1.44, 23.432], [9.961, 0.64, 16.615], [7.989, 2.532, 19.761], [1.011, 7.737, 19.633], [2.764, 0.291, 23.857], [7.964, 9.152, 18.239], [7.722, 1.143, 18.156], [2.762, 9.357, 22.329], [6.267, 9.356, 22.328], [1.017, 6.416, 17.962], [4.515, 2.693, 21.851], [2.697, 4.794, 16.264], [6.267, 7.983, 23.798], [9.765, 7.982, 23.809], [8.026, 7.945, 21.846], [2.843, 0.071, 16.197], [2.763, 5.544, 23.858], [4.707, 9.051, 18.116], [4.515, -0.032, 22.042], [9.762, 4.102, 22.334], [8.014, 5.221, 22.038], [6.266, 0.291, 23.856], [4.457, 1.051, 18.518], [8.052, 7.681, 19.716], [4.514, 6.69, 23.429], [2.737, 5.128, 18.21], [1.007, 7.944, 21.846], [8.017, 2.695, 21.849], [9.762, 9.108, 20.172], [9.53, 4.89, 16.197], [7.991, 3.845, 18.241], [1.014, -0.028, 22.04], [2.761, 4.104, 22.336], [4.513, 5.218, 22.043], [0.893, 2.658, 19.785], [6.275, 3.895, 20.147], [6.266, 2.732, 23.804], [2.746, 6.545, 19.834], [8.017, -0.029, 22.037], [0.916, 3.832, 18.172], [9.799, 6.607, 19.829], [1.014, 2.693, 21.853], [2.76, 7.984, 23.797], [6.264, 5.543, 23.856], [8.017, 1.438, 23.431], [6.264, 4.104, 22.333], [6.267, 5.189, 18.219], [4.516, 7.943, 21.846], [6.262, 9.078, 20.254], [4.453, 6.377, 17.927], [6.199, -0.081, 18.812], [6.228, 6.599, 19.796], [0.943, 9.188, 18.13], [9.715, 3.886, 20.18], [8.016, 6.69, 23.429], [2.814, 9.121, 20.073], [9.76, 2.73, 23.807], [9.657, -0.121, 18.403], [2.888, -0.286, 18.126], [1.011, 6.691, 23.43], [2.777, 3.642, 20.114], [9.761, 5.539, 23.858], [9.765, 9.352, 22.331], [9.764, 0.287, 23.858], [1.012, 5.219, 22.042], [4.474, 7.663, 19.652], [4.588, 3.856, 18.184], [1.766, 1.274, 18.679], [9.757, 5.216, 18.157], [2.764, 2.733, 23.808], [1.014, 1.437, 23.435], [6.932, 3.89, 10.707], [8.022, 6.416, 18.079], [6.289, 1.361, 20.207], [4.619, 1.307, 14.222], [6.428, 5.101, 16.16], [4.413, 6.247, 15.253], [1.456, 2.333, 16.172], [0.909, 5.227, 14.351], [8.156, 2.542, 16.183], [9.753, 1.387, 19.716], [0.864, 9.038, 15.386], [7.645, 4.921, 13.892], [7.964, 7.904, 15.962], [6.599, 8.129, 10.637]]}, "run_times": ["melt and quench of 2 cells with the learned potential PET-MAD, 64 runs (158 atoms): 2,030 to 7,822 s each on 4 vCPUs (AMD EPYC, Intel Xeon).", "r²SCAN relaxation, 126 runs (158 atoms): 132 to 1,208 s each on 16 vCPUs (AMD EPYC, Intel Xeon).", "HSE06 single point, 4 runs (158 atoms): 403 to 913 s each on 16 vCPUs (AMD EPYC, Intel Xeon)."]}